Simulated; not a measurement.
{"formula": "Pt3Ge", "space_group": "Imma", "property": "electric field gradients and quadrupole couplings", "method": {"name": "r²SCAN", "program": "dft", "known_error": "These runs use's own PAW data, which differ from the ground state's."}, "notes": ["The gradients are for atoms at rest. Vzz is the tensor's principal value of largest size. A coupling is the size of eQVzz/h, for the isotope's tabulated quadrupole moment Q (Stone, IAEA, INDC(NDS)-0833, 2021). A site's number counts its element's sites in the structure's order.", "Spin–orbit coupling is left out, which can move the gradients at and beside Pt. In our tests it moved some heavy elements' by next to nothing, and Bi's in Bi₂Se₃ by over half."], "caution": "Some of these results are doubtful; see the notes after them.", "values": {"sites": {"Pt1": {"Vzz_1e21_V_per_m2": -17.2, "asymmetry": 0.39, "Vzz_axis": "along b"}, "Pt2": {"Vzz_1e21_V_per_m2": -16.2, "asymmetry": 0.03, "Vzz_axis": "at 85° to its shortest bond (to Ge)"}, "Ge": {"Vzz_1e21_V_per_m2": -5.15, "asymmetry": 0.77, "isotope": "73Ge", "quadrupole_coupling_size_MHz": 24.4, "highest_NQR_line_MHz": 3.86}}}, "structure": {"cell": {"a": 5.638, "b": 8.014, "c": 5.436}, "sites": [["Pt", "4e", 0, 0.25, 0.0881], ["Pt", "8g", 0.25, 0.5348, 0.25], ["Ge", "4e", 0, 0.25, 0.534]], "relaxed_in": "r²SCAN", "starting_structure": "a guess, made by putting other elements into another crystal's structure, and relaxing or resizing it with learned potentials"}, "ground_state": {"method": "r²SCAN", "program": "dft", "energy_above_hull_meV_per_atom": 9, "magnetic_order": "none"}, "notes_on_the_results": {"notes": ["By Löwdin's projections in the DFT code, Pt1's d orbitals hold 9.04 electrons, and dxy + dx²−y² − (dxz + dyz)/2 − dz² is −0.05, with z along the axis of Vzz; Pt2's d orbitals hold 9.02 electrons, and dxy + dx²−y² − (dxz + dyz)/2 − dz² is −0.05, with z along the axis of Vzz. These counts move charge from anions to cations, so they compare only between sites with like neighbours, and to about 0.03 electron. A positive imbalance makes Vzz more positive, but uneven p orbitals, which aren't counted, often outweigh it.", "The gradient at Pt1 and Pt2 is what is left of large parts that cancel.", "At Ge, a coarser mesh of k-points may change the gradient by up to a quarter, or by 0.04 × 10²¹ V/m² where it is small.", "We haven't compared a gradient at Pt1 and Pt2 with measurement, so the known error doesn't cover it.", "The remaining notes are on the crystal's structure and ground state.", "Another structure of this formula, one built by analogy with a form of Pt₃Si, in space group C2/m, lies 6 meV per atom below the crystal."]}, "run_times": {"this_property": ["r²SCAN single point with electric field gradients (8 atoms, 15×15×15 k-mesh): 2.4 min on 4 vCPUs (Intel Xeon).", "r²SCAN single point with electric field gradients on a coarser k-mesh as a check (8 atoms, 1,536 k-points): 87 s on 4 vCPUs (Intel Xeon).", "r²SCAN single point (8 atoms, 9×9×9 k-mesh): 31 s on 4 vCPUs (AMD EPYC).", "Together these used 17 vCPU-minutes."]}}